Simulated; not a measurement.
{"series": "XPS lines: La in place of the oxide's cation at the interface, for amorphous SiO₂ between electrodes, by the electrode", "what_changes": "the electrode. The atom with the hole differs too, as each member says", "about": "These values are gathered from the members' own records, and the series may have further members that aren't given here. A pair of members is compared in the methods that have both. The methods disagree on it if two put it in opposite orders, each by more than any stated margin, and it's otherwise too close to tell if one is within that margin. Signs are counted likewise. A percentage is null where the mean size is within the margin. Agreement between methods doesn't show that they're right.", "quantities": [{"quantity": "the change that the defect makes in an atom's O 1s binding energy, in eV", "methods_and_checks": ["XPS binding energies by ΔSCF in VASP 6.6.1, with plane waves to 420 eV and PAW potentials, in the meta-GGA r²SCAN, the meta-GGA LAK and the GGA PBEsol, each self-consistent. A binding energy is the total energy with one core electron taken from one atom, less the ground state's, with the atoms held. The valence electrons relax about the hole. The hole is spherical and has no spin, and the other core electrons are frozen, so there are no multiplets, spin–orbit splittings, satellites or widths. The structures were relaxed beforehand in our DFT code's r²SCAN. The runs have the one k-point (¼, ¼, 0), 0.2 eV of Gaussian smearing and no spin. The electron goes to the Fermi level, so the cell stays neutral. The hole's periodic images are removed by this study's own model of a Gaussian charge between grounded plates, with the oxide's calculated optical permittivity. The metal's electrons screen the hole, partly on its own atom, whose gain is counted in the bands within about 1 eV of the Fermi level. Holes are made only in the metal and within about 5.5 Å of it, since in so small a cell a further one and its images can pull the oxide's conduction band down to the Fermi level. The defect has the lowest form that a search found near its site, from starts that were built by rule or proposed by learned potentials. It's named as it was built, and its bonds show what it became. Only a few of the added and near atoms have a hole. Most near ones were picked for a bond to an added atom or for the largest change of their potential in our DFT code, so they aren't typical. The Fermi level sets its charge. Its own images are removed by that model too, with the static permittivity and a charge that is fitted to the far atoms' levels. Each binding energy is calculated as a difference from the same line in a gas, and put on an absolute scale by the measured O 1s at 539.9 eV in H₂O (as given in Huang, J. Chem. Theory Comput., 20, 7990, 2024). A shift uses no measured value. Against measurements, this study's HSE06 values (r²SCAN's at metals) were off on average by 0.32 eV (28.4%) in 55 shifts of atoms at interfaces or defects (with the right sign in 50 of the 51 of 0.3 eV or more), 0.33 eV (12.1%) in 16 shifts between layers (with the right sign in 16 of the 16 of 0.3 eV or more) and 0.42 eV (42% of a typical shift of 1 eV) in 38 lines counted from another element's or from a metal's Fermi level. Our marks are 25% with nine right signs in ten for each of the first two groups, and 0.5 eV for the third. By those, the first misses. Without GeO₂'s values, whose miss led us to change Ge's PAW file, the first group was 0.29 eV (26.6%) off, and the first misses. 49 more measured values have no calculated one. A measured peak's assignment to a bonding is itself often inferred, and some were measured on another shell, as Ga's and Ge's 3d. Of the shifts in the first two groups, O's 12 were 0.50 eV (32.1%) off. As a test of the frozen core, HSE06's shifts between gas molecules were set against all-electron ΔSCF in PySCF: O 1s was, on average over 15 shifts, 0.02 eV (1%) off. Each value is one atom's, in one small model, and atoms of one bonding differ by a few tenths of an eV in a glass. The core is frozen but for the hole."], "members": [{"member": "Mo(110) with 1.8 more O per nm²: La in place of Si (built at Si175), 3.9 Å into the amorphous SiO₂ from the electrode's outer plane at interface 1: O190, bonded to the added La, with bonds to one La and one Si", "note": "With the defect, La211 lies 1.7 Å from the site of Si175, on which it was put; 5 bonds beyond the defect's own atoms have formed or broken, so the changes include a rearrangement of the stack.", "r²SCAN": -2.49, "LAK": -2.54, "PBEsol": -2.33}, {"member": "Ru(0001) with 1.1 more O per nm²: La in place of Si (built at Si127), 2.8 Å into the amorphous SiO₂ from the electrode's outer plane at interface 1: O139, bonded to the added La, with bonds to one La and one Si", "r²SCAN": -1.99, "LAK": -2.02, "PBEsol": -1.92}, {"member": "Ru(0001) with 1.1 more O per nm²: La in place of Si (built at Si127), 2.8 Å into the amorphous SiO₂ from the electrode's outer plane at interface 1: O184, bonded to the added La, with bonds to one La and one Si", "r²SCAN": -1.94, "LAK": -1.96, "PBEsol": -1.86}, {"member": "TiN(001) with 1.7 more O per nm²: La in place of Si (built at Si259), 2.9 Å into the amorphous SiO₂ from the electrode's outer plane at interface 1: O142, bonded to the added La, with bonds to one La and one Si", "note": "With the defect, La267 lies 2.6 Å from the site of Si259, on which it was put.", "r²SCAN": -2.07, "LAK": -2.13, "PBEsol": -1.89}, {"member": "TiN(001) with 1.7 more O per nm²: La in place of Si (built at Si259), 2.9 Å into the amorphous SiO₂ from the electrode's outer plane at interface 1: O241, 4.2 Å from the defect's centre, with bonds to one Si and one Ti", "note": "With the defect, La267 lies 2.6 Å from the site of Si259, on which it was put.", "r²SCAN": -2.7, "LAK": -2.74, "PBEsol": -2.56}, {"member": "W(110) with 1.8 more O per nm²: La in place of Si (built at Si142), 3.0 Å into the amorphous SiO₂ from the electrode's outer plane at interface 1: O131, bonded to the added La, with bonds to two Si and one La", "note": "With the defect, La211 lies 1.4 Å from the site of Si142, on which it was put; 9 bonds beyond the defect's own atoms have formed or broken, so the changes include a rearrangement of the stack.", "r²SCAN": 0.77, "LAK": 0.76, "PBEsol": 0.73}, {"member": "W(110) with 1.8 more O per nm²: La in place of Si (built at Si142), 3.0 Å into the amorphous SiO₂ from the electrode's outer plane at interface 1: O139, bonded to the added La, with bonds to one La and one Si", "note": "With the defect, La211 lies 1.4 Å from the site of Si142, on which it was put; 9 bonds beyond the defect's own atoms have formed or broken, so the changes include a rearrangement of the stack.", "r²SCAN": -2.06, "LAK": -2.09, "PBEsol": -1.98}], "agreement": {"margin": 0.1, "all methods": {"on_each_member's_sign": {"agree": 7, "disagree": 0}, "on_each_pair's_order": {"agree": 16, "disagree": 0, "too_close_to_tell": 5}}, "LAK against r²SCAN": {"on_each_member's_sign": {"agree": 7, "disagree": 0}, "on_each_pair's_order": {"agree": 17, "disagree": 0, "too_close_to_tell": 4}, "mean_difference": -0.0343, "mean_absolute_difference_as_percent_of_the_mean_size": 1.7, "mean_absolute_difference_in_changes_between_members_as_percent_of_their_mean_size": 1.9}, "PBEsol against r²SCAN": {"on_each_member's_sign": {"agree": 7, "disagree": 0}, "on_each_pair's_order": {"agree": 16, "disagree": 0, "too_close_to_tell": 5}, "mean_difference": 0.0957, "mean_absolute_difference_as_percent_of_the_mean_size": 5.3, "mean_absolute_difference_in_changes_between_members_as_percent_of_their_mean_size": 7.8}}}]}